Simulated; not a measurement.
{"fragment": "SiI4", "formula": "SiI4", "face": "NiSi₂(111)", "about": "Part of a network of reactions for the thermal atomic layer deposition of NiSi2 on itself. The slab was cut from the crystal at rev-vdW-DF2's lattice (a = 5.437 Å), and is 10.9 Å thick, with its lowest 50% of atoms held and Si outermost. In rev-vdW-DF2 it had the lowest surface energy of 18 endings of 9 low-index faces that aren't polar, each in its smallest cell, at chemical potentials midway between those of the film's equilibria with its two neighbouring solids. In rev-vdW-DF2's tests of this slab with Cl, CO and an adatom, a finer k-mesh than the energies' moved an energy of adsorption by up to 0.02 eV (2.5%), a wider cell (where the site was the same) by 0.009 eV (1.1%), and more held layers by 0.01 eV (1.2%), where the percentages are of those energies' mean size.", "method": "Plane-wave PAW DFT. rev-vdW-DF2 made the structures and vibrations, from starts that learned potentials proposed, and r²SCAN+rVV10, optB88-vdW and RPBE are single points on those structures. optB88-vdW is close kin to rev-vdW-DF2, so their agreement shows little, and RPBE has no dispersion, so it binds large fragments too weakly. A star marks what is adsorbed. Each fragment is alone in its cell on a clean face, where a film that grows is crowded and rough. Energies are electronic, with no zero-point energy unless they say so. The slab is Ni36Si72, with its lowest 54 atoms held, in a cell of 1.15 nm² by 30 Å, with a dipole correction. Its k-mesh is 2×2 shifted for structures and 3×3 shifted for energies, which are extrapolated from a Gaussian smearing of 0.2 eV. Each energy had a search for lower electronic states. rev-vdW-DF2's also tested for a magnet, and the other methods have spin only where it found one. Free molecules and solids were relaxed in rev-vdW-DF2 too, in cells and meshes of their own, and each method has one cutoff for them and the slab. Atoms count as bonded within 1.22 times the sum of their covalent radii plus 0.1 Å, and hollows of different stacking aren't told apart. Wavenumbers are with the slab held still, so by the reduced mass the stretch of a bond to one of its atoms is too low, by up to about half where that atom is much the lighter.", "search": "The learned potential PET-MAD relaxed 112 starts, which were made by bringing the free molecule down onto the face, so a form that lies behind a barrier isn't among them. It then tried 96 changes to the lowest. Another learned potential relaxed 144 more starts. DFT relaxed 6 of the proposed structures. Its state came from none of those searches' starts, but from a second search or a saddle's descent.", "known_errors": ["Against 9 binding energies of H, O and small molecules on Ru, Rh and Ir, derived from measurements, the mean absolute error was 0.33 eV (29% of the mean size) in rev-vdW-DF2, 0.49 (43%) in r²SCAN+rVV10, 0.33 (29%) in optB88-vdW and 0.29 (25%) in RPBE. In rev-vdW-DF2, all of them were too strong. RPBE's error is mostly that of NH₃ and two alkanes, which it binds too weakly or not at all. In rev-vdW-DF2, 7 differences between them of over 0.2 eV (0.61 on average) were 25% off, and 100% had the right sign. So rev-vdW-DF2 missed our pass mark (0.2 eV and 25%, with differences under 50% off and 85% right in sign). Trends between faces are barely tested. No measured case had a halogen, a precursor or a large ligand, or was on Mo or a compound.", "A random 75 early fragments were searched again, about three times as hard and from another seed. In rev-vdW-DF2 that found a state over 0.1 eV lower (3% of a mean formation energy) in 6 of them, by at most 0.8 eV. The larger ones among them had had about 50 to 65 starts on PET-MAD, where later ones have 112."], "formation_energy_eV": {"reaction": "4 HI(g) + SiH4(g) → SiI4* + 4 H2(g)", "rev-vdW-DF2": -3.69, "r²SCAN+rVV10": -3.6, "optB88-vdW": -3.9, "RPBE": -1.97, "range": "1.93 eV, 59% of their mean size (0.30 eV without RPBE)", "signs": "agree"}, "in_rev-vdW-DF2": {"bonded": "I to 1 Si (×3)", "bonds_to_the_slab_Å": {"I1–Si(s)": [2.67], "I3–Si(s)": [2.66], "I5–Si(s)": [2.67]}, "own_bonds_Å": {"I1–Si2": 2.94, "Si2–I3": 2.94, "Si2–I4": 2.54, "Si2–I5": 2.8}, "bader_charge_e": -0.68, "bader_charges_e": {"I1": -0.34, "Si2": 0.73, "I3": -0.34, "I4": -0.42, "I5": -0.31}, "work_function_eV": {"clean": 4.74, "with_it": 5.1}, "largest_move_of_a_slab_atom_Å": 0.09, "wavenumbers_cm-1": "16 21 24 29 38 38 49 55 65 77 87 103 176 199 295", "poses_and_their_eV_above_it_on_the_structures_mesh": [["I to 1 Si (×3)", 0.0], ["I to 1 Si (×3)", 0.08], ["no bond to the slab", 0.23]], "structure_Å": "I1 0.00 0.00 2.58; Si2 -1.81 2.29 2.87; I3 -2.89 5.01 2.57; I4 -1.71 2.35 5.41; I5 -4.24 0.90 2.74; Si(s) -0.43 0.80 0.07; Si(s) -2.40 4.22 0.07; Si(s) -4.28 0.86 0.07"}, "run_times": ["a search for a fragment's poses with the learned potential PET-MAD (113 atoms): 582 s on 16 vCPUs (AMD EPYC).", "relaxations with a learned potential, and not DFT (113 atoms): 18 s on one shared H100.", "rev-vdW-DF2 relaxation of a slab, 7 runs (108 to 113 atoms): 33 to 162 s each on 16 vCPUs (AMD EPYC, Intel Xeon).", "rev-vdW-DF2 single point on a slab, with a search for lower electronic states, 3 runs (108 to 113 atoms): 26 to 498 s each on 16 vCPUs (AMD EPYC, Intel Xeon).", "r²SCAN+rVV10 single point on a slab, with a search for lower electronic states, 2 runs (108 to 113 atoms): 154 to 318 s each on 16 vCPUs (AMD EPYC, Intel Xeon).", "optB88-vdW single point on a slab, with a search for lower electronic states, 2 runs (108 to 113 atoms): 47 to 65 s each on 16 vCPUs (AMD EPYC).", "RPBE single point on a slab, with a search for lower electronic states, 2 runs (108 to 113 atoms): 34 to 48 s each on 16 vCPUs (AMD EPYC).", "rev-vdW-DF2 force constants of an adsorbate by finite differences in the DFT code (113 atoms): 444 s on 16 vCPUs (AMD EPYC)."]}